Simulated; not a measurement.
{"material": "amorphous SiO₂/largely crystalline HfO₂ with an oxide layer of 75% Nd and 25% Mo", "family": "dipole layers between amorphous silica and largely crystalline hafnia", "design": {"dopant": "Nd", "codopant": "Mo", "share": 25}, "added_cations_1e14_per_cm2": {"Mo": 1.81, "Nd": 5.44}, "method": "Learned potentials made this structure. NEP89 quenched the two films, and PET-MAD relaxed them, and then, with every mass set to 25 u, melted the middle of the stack at 5000 K, held it at 3200 K for 4.5 ps, cooled it to 1400 K in 9 ps and then to 100 K, and relaxed it. r²SCAN in our DFT code at 500 eV (PAW, Γ point, dipole correction) then relaxed it for up to 12 steps, towards 0.12 eV/Å. Atoms tagged 0 stayed where the potentials put them, and those tagged 2 moved as one body. The undoped stacks' and crystalline oxides' values were calculated beforehand in our DFT code, with the same PAW files. A threshold shift is the vacuum step of a blank, which is the same stack with a layer of HfO₂, less this stack's. The learned potential is poor for open 4f shells, so it melted La in place of Nd, and only the DFT relaxation tells the two apart. There Nd is trivalent, with its 4f electrons held in the core, so their levels are left out of the gap.", "check_against_measurements": "This method missed its check: for six elements, differences between mean shifts were 0.32 V off, where 0.25 was allowed and predicting no change gives 0.44. That supports a large change's direction, and not its size. The other quantities are unchecked. No measured shift was compared for Mo. No measured shift was compared for Nd.", "limits": "There is no silicon channel, gate metal or fixed charge, and the layer was put at the interface by hand. The potentials have no explicit long-range electrostatics. PET-MAD's energies favour large dipoles more than r²SCAN's do, so it probably exaggerates differences between layers. The slab's free faces can set its gap. The melt's height is fixed by an assumed volume for each oxide, which the added thickness mostly repeats.", "note": "This is one small glass. Its step scatters from glass to glass by 0.6 to 1.2 V, depending on the layer, so only the mean of many is a prediction. A state's shares are as our DFT code divides it among the atoms, and another division would give other shares.", "caution": "Some of these results are doubtful; see the notes after them.", "zero_of_the_shifts": "The blank only adds HfO₂ to HfO₂, which should shift nothing, yet its vacuum step lies 0.26 ± 0.05 V from that of the stack with no layer, for an unknown cause. So the zero of these shifts is unsure by about that much, and those from the blank were mostly more negative than the measured ones.", "threshold_shift_of_all_cells_V": {"mean": -0.444, "standard_error": 0.076, "cells": 126, "mean_from_the_stack_with_no_layer": -0.181}, "r2SCAN": {"vacuum_step_hafnia_less_silica_eV": 0.845, "slab_gap_eV": 3.097, "highest_filled_state_shares": {"O": 0.95, "Si": 0.0, "Hf": 0.05, "Mo": 0.0, "Nd": 0.0}, "lowest_empty_state_shares": {"O": 0.41, "Si": 0.0, "Hf": 0.01, "Mo": 0.52, "Nd": 0.05}, "threshold_shift_V": -2.233, "largest_force_left_eV_per_angstrom": 0.062, "dopants": {"Mo": {"effective_coordination_number": 3.95, "oxygen_bond_angstrom": 1.779, "share_of_its_oxygens_on_Si": 0.0, "share_of_its_oxygens_on_Hf": 0.25}, "Nd": {"effective_coordination_number": 5.37, "oxygen_bond_angstrom": 2.387, "share_of_its_oxygens_on_Si": 0.0, "share_of_its_oxygens_on_Hf": 0.74}}, "Si_O_Si_bridges": 48, "oxygens_on_one_Si": 0, "O_O_bonds": 0}, "structure_from_the_learned_potentials": {"cell_angstrom": [10.5, 10.5, 30.0], "elements": "O O O Si O O Si Si O O O O O O Si O O Si Si O O O Si O O Si Si Si Si O O O Si Si O O O O O O O O O Si O Si O O O O O O Si Si Si O Si O Si O Si O O Si O Si Si O O O O O O O Hf O O O Hf O O O Hf O O O O Hf Hf Hf O Hf Hf Hf O Hf Hf O Hf O Hf Hf O O O Hf Hf O O O O O Hf O O O Hf O O O Hf Hf O Hf O Hf Hf O O O O O O O O O Hf O O O O O O O Mo O Nd O O O O O Nd O O O O Nd O O Nd O Nd O O Mo Nd", "tags": "00101011101100111000011000001111010101111000110011001100011111110000110021212221121112122211212111211121221221111212221222212111111222112222121211111111111111111111111", "positions_angstrom": [[1.993, 1.491, 8.953], [4.124, 2.274, 7.556], [2.03, 8.92, 12.484], [9.264, 4.665, 6.032], [8.784, 9.233, 10.355], [5.684, 2.677, 5.525], [4.661, 10.131, 9.572], [3.74, 3.985, 11.27], [7.932, 1.1, 10.226], [8.797, 4.752, 7.587], [7.264, 8.206, 12.253], [0.916, 5.743, 9.795], [2.145, 7.383, 8.017], [10.11, 0.345, 8.709], [6.424, 5.278, 10.638], [9.933, 8.659, 12.599], [3.486, 3.641, 9.729], [0.971, 0.713, 7.946], [4.201, 2.12, 5.951], [4.209, 0.537, 5.588], [8.827, 8.846, 6.042], [3.771, 2.64, 12.149], [8.643, 10.462, 9.294], [0.707, 1.694, 6.663], [6.186, 9.282, 6.021], [2.077, 8.446, 6.784], [9.853, 7.606, 6.352], [4.667, 9.713, 6.409], [4.686, 1.384, 11.771], [4.572, 8.01, 12.069], [7.79, 5.065, 11.503], [6.58, 4.553, 9.205], [0.854, 7.152, 8.981], [8.924, 3.91, 11.34], [7.365, 2.613, 7.656], [5.152, 4.732, 11.451], [4.688, 10.034, 7.998], [3.36, 9.421, 10.257], [0.823, 6.631, 12.336], [0.786, 8.238, 10.214], [4.053, 0.099, 12.496], [10.065, 7.369, 7.978], [2.804, 2.816, 5.378], [7.881, 3.848, 8.573], [4.704, 1.152, 10.148], [7.72, 1.37, 11.819], [1.689, 9.894, 7.388], [1.978, 3.761, 7.654], [10.411, 4.313, 11.79], [6.184, 6.825, 10.317], [3.549, 8.567, 6.108], [7.71, 10.076, 8.045], [3.494, 9.218, 11.882], [1.056, 5.346, 11.366], [2.926, 2.761, 8.523], [8.186, 3.61, 5.359], [1.425, 3.113, 6.269], [5.938, 9.394, 10.287], [8.534, 9.154, 11.953], [8.256, 0.087, 12.641], [5.979, 8.097, 11.264], [8.589, 2.644, 12.285], [6.199, 1.656, 12.23], [0.77, 8.168, 11.82], [9.304, 6.249, 5.615], [7.235, 2.443, 6.033], [7.643, 9.903, 6.434], [7.726, 0.898, 5.743], [8.907, 3.489, 9.78], [2.516, 4.87, 11.793], [0.268, 4.088, 5.699], [0.856, 7.983, 5.8], [8.309, 4.852, 24.588], [3.226, 6.572, 15.549], [1.765, 3.099, 24.212], [9.33, 3.201, 18.86], [8.306, 1.353, 24.584], [0.293, 10.101, 22.827], [9.68, 8.35, 23.114], [4.126, 1.368, 21.017], [3.927, 2.811, 18.884], [0.291, 3.102, 22.825], [5.38, 8.334, 19.357], [0.435, 1.612, 17.029], [9.412, 4.774, 21.035], [3.016, 10.107, 22.629], [4.14, 8.323, 20.989], [1.765, 10.1, 24.215], [1.766, 6.599, 24.208], [7.016, 6.6, 24.216], [5.168, 4.736, 17.236], [2.744, 3.098, 20.522], [4.431, 8.352, 23.111], [2.64, 10.104, 20.532], [3.06, 8.352, 24.581], [8.079, 10.097, 20.512], [8.041, 6.664, 20.513], [2.646, 9.006, 16.49], [7.012, 3.1, 24.213], [9.357, 6.406, 19.025], [7.997, 3.085, 20.466], [0.15, 4.865, 19.442], [0.616, 1.351, 24.641], [6.314, 3.996, 14.81], [3.06, 4.85, 24.579], [9.679, 1.35, 23.113], [5.742, 2.892, 16.597], [5.868, 8.354, 24.641], [5.541, 3.099, 22.823], [9.366, 8.429, 20.871], [6.89, 1.37, 20.746], [4.185, 4.787, 20.859], [5.37, 1.298, 19.376], [3.018, 6.602, 22.625], [9.416, 1.388, 20.905], [5.544, 6.602, 22.826], [4.427, 1.35, 23.113], [0.618, 4.853, 24.638], [1.612, 4.872, 20.879], [8.267, 10.101, 22.63], [7.014, 10.1, 24.213], [9.677, 4.851, 23.114], [8.31, 8.35, 24.586], [5.503, 4.982, 19.231], [0.618, 8.348, 24.639], [2.724, 6.601, 20.47], [0.151, 1.447, 19.137], [8.559, 5.823, 14.361], [1.441, 10.38, 18.793], [1.384, 3.271, 18.88], [6.628, 10.05, 18.981], [8.266, 6.6, 22.63], [0.294, 6.6, 22.819], [5.867, 4.85, 24.638], [6.863, 8.39, 20.796], [4.092, 6.615, 18.974], [4.43, 4.85, 23.109], [5.865, 1.35, 24.639], [3.012, 3.096, 22.626], [3.058, 1.352, 24.589], [1.509, 6.229, 18.707], [8.263, 3.104, 22.629], [1.664, 8.323, 20.481], [5.546, 10.102, 22.82], [4.11, 8.12, 15.913], [3.781, 2.766, 16.009], [2.784, 4.706, 17.002], [9.162, 10.418, 18.737], [1.576, 1.418, 20.706], [5.34, 8.539, 17.212], [7.858, 5.002, 16.857], [6.602, 6.682, 19.015], [2.858, 0.853, 17.046], [0.547, 4.965, 16.149], [4.56, 9.067, 14.571], [6.037, 6.9, 15.342], [5.33, 1.019, 17.259], [0.076, 6.918, 15.114], [7.596, 1.853, 16.202], [6.497, 3.046, 18.8], [0.14, 8.353, 18.583], [6.955, 4.823, 20.675], [7.483, 10.172, 16.846], [4.033, 10.127, 19.087], [9.578, 8.325, 16.404], [7.098, 5.513, 15.35], [9.518, 3.17, 16.301]]}, "structure_after_r2SCAN": {"cell_angstrom": [10.5, 10.5, 30.0], "elements": "O O O Si O O Si Si O O O O O O Si O O Si Si O O O Si O O Si Si Si Si O O O Si Si O O O O O O O O O Si O Si O O O O O O Si Si Si O Si O Si O Si O O Si O Si Si O O O O O O O Hf O O O Hf O O O Hf O O O O Hf Hf Hf O Hf Hf Hf O Hf Hf O Hf O Hf Hf O O O Hf Hf O O O O O Hf O O O Hf O O O Hf Hf O Hf O Hf Hf O O O O O O O O O Hf O O O O O O O Mo O Nd O O O O O Nd O O O O Nd O O Nd O Nd O O Mo Nd", "tags": "00101011101100111000011000001111010101111000110011001100011111110000110021212221121112122211212111211121221221111212221222212111111222112222121211111111111111111111111", "positions_angstrom": [[1.993, 1.491, 8.953], [4.124, 2.274, 7.556], [2.06, 8.846, 12.489], [9.264, 4.665, 6.032], [8.8, 9.222, 10.342], [5.684, 2.677, 5.525], [4.66, 10.112, 9.582], [3.768, 3.981, 11.266], [7.925, 1.092, 10.216], [8.797, 4.752, 7.587], [7.279, 8.211, 12.239], [0.922, 5.73, 9.769], [2.145, 7.383, 8.017], [10.11, 0.345, 8.709], [6.455, 5.274, 10.623], [9.948, 8.642, 12.594], [3.502, 3.637, 9.719], [0.971, 0.713, 7.946], [4.201, 2.12, 5.951], [4.209, 0.537, 5.588], [8.827, 8.846, 6.042], [3.774, 2.628, 12.13], [8.642, 10.456, 9.3], [0.707, 1.694, 6.663], [6.186, 9.282, 6.021], [2.077, 8.446, 6.784], [9.853, 7.606, 6.352], [4.667, 9.713, 6.409], [4.681, 1.357, 11.775], [4.598, 7.941, 11.98], [7.838, 5.058, 11.449], [6.577, 4.544, 9.186], [0.854, 7.152, 8.981], [8.949, 3.882, 11.315], [7.365, 2.613, 7.656], [5.184, 4.723, 11.43], [4.688, 10.034, 7.998], [3.373, 9.402, 10.279], [0.778, 6.578, 12.327], [0.791, 8.211, 10.228], [4.069, 0.064, 12.504], [10.065, 7.369, 7.978], [2.804, 2.816, 5.378], [7.881, 3.848, 8.573], [4.69, 1.134, 10.148], [7.722, 1.358, 11.816], [1.689, 9.894, 7.388], [1.978, 3.761, 7.654], [10.461, 4.236, 11.714], [6.26, 6.819, 10.28], [3.549, 8.567, 6.108], [7.71, 10.076, 8.045], [3.528, 9.162, 11.914], [1.072, 5.322, 11.342], [2.926, 2.761, 8.523], [8.186, 3.61, 5.359], [1.425, 3.113, 6.269], [5.96, 9.384, 10.256], [8.558, 9.146, 11.946], [8.289, 0.083, 12.617], [6.017, 8.083, 11.228], [8.579, 2.64, 12.261], [6.198, 1.622, 12.212], [0.782, 8.125, 11.843], [9.304, 6.249, 5.615], [7.235, 2.443, 6.033], [7.643, 9.903, 6.434], [7.726, 0.898, 5.743], [8.915, 3.458, 9.752], [2.547, 4.888, 11.758], [0.268, 4.088, 5.699], [0.856, 7.983, 5.8], [8.287, 4.664, 24.504], [3.112, 6.388, 15.625], [1.743, 2.911, 24.128], [9.31, 2.998, 18.784], [8.285, 1.164, 24.499], [0.272, 9.912, 22.742], [9.658, 8.161, 23.029], [4.117, 1.182, 20.928], [3.868, 2.55, 18.76], [0.27, 2.913, 22.74], [5.365, 8.14, 19.252], [0.47, 1.398, 17.001], [9.389, 4.576, 20.944], [2.995, 9.919, 22.544], [4.121, 8.14, 20.884], [1.744, 9.912, 24.13], [1.744, 6.41, 24.124], [6.995, 6.411, 24.132], [5.123, 4.508, 17.133], [2.738, 2.91, 20.44], [4.41, 8.164, 23.026], [2.636, 9.893, 20.459], [3.038, 8.164, 24.496], [8.043, 9.908, 20.45], [8.011, 6.463, 20.429], [2.694, 8.909, 16.454], [6.991, 2.911, 24.128], [9.333, 6.211, 18.95], [7.969, 2.896, 20.4], [0.15, 4.693, 19.372], [0.595, 1.163, 24.556], [6.282, 3.741, 14.682], [3.038, 4.661, 24.494], [9.658, 1.162, 23.028], [5.664, 2.658, 16.486], [5.847, 8.165, 24.556], [5.52, 2.911, 22.738], [9.348, 8.246, 20.763], [6.87, 1.183, 20.674], [4.171, 4.579, 20.736], [5.359, 1.106, 19.294], [2.996, 6.413, 22.54], [9.397, 1.199, 20.826], [5.522, 6.413, 22.742], [4.405, 1.161, 23.028], [0.597, 4.664, 24.554], [1.595, 4.697, 20.807], [8.246, 9.912, 22.545], [6.993, 9.912, 24.128], [9.656, 4.662, 23.029], [8.288, 8.162, 24.502], [5.495, 4.803, 19.123], [0.597, 8.159, 24.555], [2.713, 6.416, 20.38], [0.158, 1.234, 19.098], [8.448, 5.719, 14.19], [1.407, 10.153, 18.762], [1.374, 3.108, 18.802], [6.6, 9.861, 18.925], [8.244, 6.412, 22.546], [0.272, 6.411, 22.734], [5.846, 4.662, 24.553], [6.832, 8.189, 20.708], [4.081, 6.425, 18.87], [4.409, 4.662, 23.024], [5.844, 1.161, 24.555], [2.991, 2.907, 22.541], [3.037, 1.163, 24.504], [1.488, 6.067, 18.624], [8.242, 2.915, 22.544], [1.64, 8.118, 20.428], [5.524, 9.913, 22.736], [4.065, 7.919, 15.86], [3.698, 2.562, 15.928], [2.722, 4.476, 16.956], [9.144, 10.22, 18.674], [1.569, 1.236, 20.633], [5.389, 8.353, 17.07], [7.844, 4.857, 16.707], [6.593, 6.492, 18.914], [2.845, 0.667, 17.074], [0.459, 4.735, 16.128], [4.397, 8.746, 14.403], [5.897, 6.615, 15.2], [5.304, 0.806, 17.171], [-0.167, 6.642, 15.174], [7.585, 1.632, 16.121], [6.469, 2.851, 18.717], [0.079, 8.169, 18.633], [6.927, 4.633, 20.582], [7.547, 9.958, 16.856], [4.01, 9.935, 18.989], [9.456, 8.181, 16.438], [7.02, 5.282, 15.214], [9.474, 2.93, 16.43]]}, "notes_on_the_results": {"known_limit": "Where our DFT code holds a lanthanide's 4f shell in the core, it uses pslibrary's PAW files with an added f projector. That projector was set by agreement with VASP, so a repeat in VASP isn't wholly independent. "}, "run_times": ["melt and quench of 2 cells with the learned potential PET-MAD, 64 runs (167 atoms): 3,159 to 6,174 s each on 4 vCPUs (AMD EPYC).", "r²SCAN relaxation in our DFT code, 128 runs (167 atoms): 173 to 892 s each on 16 vCPUs (AMD EPYC, Intel Xeon).", "HSE06 single point in our DFT code, 4 runs (167 atoms): 528 to 905 s each on 16 vCPUs (AMD EPYC)."]}